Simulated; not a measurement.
{"formula": "Th2ScNi2", "space_group": "P4/mbm", "property": "electric field gradients and quadrupole couplings", "method": {"name": "r²SCAN", "program": "our DFT code", "known_error": "In our tests on 74 crystals, 83 quadrupole couplings of various elements lay typically 10% from the measured ones, and within 25% four times in five, though small ones can be far off."}, "notes": ["The gradients are for atoms at rest. Vzz is the tensor's principal value of largest size. A coupling is the size of eQVzz/h, for the isotope's tabulated quadrupole moment Q (Stone, IAEA, INDC(NDS)-0833, 2021).", "Spin–orbit coupling is left out, which can move the gradients at and beside Th. In our tests it moved some heavy elements' by next to nothing, and Bi's in Bi₂Se₃ by over half.", "The gradient at Ni is less sure than the known error says. In our repeats of gradients over 0.3 × 10²¹ V/m² that passed our other checks, our DFT code's and VASP's sizes differed by over a quarter at 17 of 48 sites of Ni and 12 of 44 of Ir, against 4% of all others.", "We haven't compared a gradient at Th with measurement, so the known error doesn't cover it."], "caution": "Some of these results are doubtful; see the notes after them.", "values": {"sites": {"Th": {"Vzz_1e21_V_per_m2": -12.1, "asymmetry": 0.04, "isotope": "229Th", "quadrupole_coupling_size_MHz": 909, "highest_NQR_line_MHz": 273}, "Sc": {"Vzz_1e21_V_per_m2": 0.38, "asymmetry": 0.0, "Vzz_axis": "along c", "isotope": "45Sc", "quadrupole_coupling_size_MHz": 2.0, "highest_NQR_line_MHz": 0.429}, "Ni": {"Vzz_1e21_V_per_m2": 5.4, "asymmetry": 0.71, "isotope": "61Ni", "quadrupole_coupling_size_MHz": 21.2, "highest_NQR_line_MHz": 11.4}}}, "structure": {"cell": {"a": 7.602, "c": 3.716}, "sites": [["Th", "4g", 0.1739, 0.6739, 0], ["Sc", "2b", 0, 0, 0.5], ["Ni", "4h", 0.3748, 0.8748, 0.5]], "relaxed_in": "r²SCAN", "starting_structure": "a calculated one from the Open Quantum Materials Database"}, "ground_state": {"method": "r²SCAN", "program": "our DFT code", "energy_above_hull_meV_per_atom": 0, "magnetic_order": "none"}, "notes_on_the_results": {"notes": ["At Th and Ni, a coarser mesh of k-points may change the gradient by up to a quarter, or by 0.04 × 10²¹ V/m² where it is small."]}, "run_times": {"this_property": ["Our DFT code, r²SCAN single point with electric field gradients, 2 runs (10 atoms): 15 s (882 k-points) and 33 s (1,792 k-points) on 16 vCPUs (Intel Xeon)."]}}